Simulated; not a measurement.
{"material": "amorphous SiO₂/largely crystalline HfO₂ with an oxide layer of 50% Ga and 50% Mo", "family": "dipole layers between amorphous silica and largely crystalline hafnia", "design": {"dopant": "Ga", "codopant": "Mo", "share": 50}, "added_cations_1e14_per_cm2": {"Ga": 3.63, "Mo": 3.63}, "method": "Learned potentials made this structure. NEP89 quenched the two films, and PET-MAD relaxed them, and then, with every mass set to 25 u, melted the middle of the stack at 5000 K, held it at 3200 K for 4.5 ps, cooled it to 1400 K in 9 ps and then to 100 K, and relaxed it. r²SCAN at 500 eV (PAW, Γ point, dipole correction) then relaxed it for up to 12 steps, towards 0.12 eV/Å. Atoms tagged 0 stayed where the potentials put them, and those tagged 2 moved as one body. The undoped stacks' and crystalline oxides' values were calculated beforehand in the DFT code, with the same PAW files. A threshold shift is the vacuum step of a blank, which is the same stack with a layer of HfO₂, less this stack's.", "check_against_measurements": "This method missed its check: for six elements, differences between mean shifts were 0.32 V off, where 0.25 was allowed and predicting no change gives 0.44. That supports a large change's direction, and not its size. The other quantities are unchecked. No measured shift was compared for Ga. No measured shift was compared for Mo.", "limits": "There is no silicon channel, gate metal or fixed charge, and the layer was put at the interface by hand. The potentials have no explicit long-range electrostatics. PET-MAD's energies favour large dipoles more than r²SCAN's do, so it probably exaggerates differences between layers. The slab's free faces can set its gap. The melt's height is fixed by an assumed volume for each oxide, which the added thickness mostly repeats.", "note": "This is one small glass. Its step scatters from glass to glass by 0.6 to 1.2 V, depending on the layer, so only the mean of many is a prediction. A state's shares are as the DFT code divides it among the atoms, and another division would give other shares.", "zero_of_the_shifts": "The blank only adds HfO₂ to HfO₂, which should shift nothing, yet its vacuum step lies 0.26 ± 0.05 V from that of the stack with no layer, for an unknown cause. So the zero of these shifts is unsure by about that much, and those from the blank were mostly more negative than the measured ones.", "threshold_shift_of_all_cells_V": {"mean": -0.004, "standard_error": 0.075, "cells": 128, "mean_from_the_stack_with_no_layer": 0.261}, "r2SCAN": {"vacuum_step_hafnia_less_silica_eV": -2.043, "slab_gap_eV": 2.457, "highest_filled_state_shares": {"Si": 0.03, "O": 0.95, "Hf": 0.0, "Mo": 0.0, "Ga": 0.01}, "lowest_empty_state_shares": {"Si": 0.01, "O": 0.38, "Hf": 0.04, "Mo": 0.57, "Ga": 0.0}, "threshold_shift_V": 0.67, "largest_force_left_eV_per_angstrom": 0.09, "dopants": {"Ga": {"effective_coordination_number": 4.32, "oxygen_bond_angstrom": 1.885, "share_of_its_oxygens_on_Si": 0.17, "share_of_its_oxygens_on_Hf": 0.72}, "Mo": {"effective_coordination_number": 4.0, "oxygen_bond_angstrom": 1.789, "share_of_its_oxygens_on_Si": 0.35, "share_of_its_oxygens_on_Hf": 0.35}}, "Si_O_Si_bridges": 43, "oxygens_on_one_Si": 10, "O_O_bonds": 0}, "structure_from_the_learned_potentials": {"cell_angstrom": [10.5, 10.5, 30.0], "elements": "Si Si Si O Si O Si O O O O Si Si Si Si O O Si O Si Si O O Si O Si O O Si O O Si O Si O Si Si O Si Si Si O O O O O O O O Si O O O O Si O O O O O O O O O O O O O O O O O O Hf Hf O O O O O O O O O Hf O O O O O O O O Hf O O O Hf O Hf O O Hf O Hf Hf Hf O O O Hf O O Hf Hf O O Hf O O Hf Hf O O O Hf Hf O O Hf Hf O Hf O O O O Hf Hf O O Hf O O O O O O O Mo O O Mo O Ga Mo Ga O O O O Ga O O Ga O Mo O O O", "tags": "10111100011101110101110110100110100001000111000001010100100100000101011121111211211122212221211122121122112222222211222211212111121121211212122111111111111111111111111111", "positions_angstrom": [[2.674, 6.93, 11.632], [4.583, 10.281, 6.316], [5.446, 6.327, 11.255], [0.911, 1.743, 11.085], [10.484, 8.558, 11.941], [8.439, 3.745, 10.238], [7.96, 3.932, 8.702], [3.571, 0.845, 5.558], [2.392, 4.998, 7.82], [1.703, 3.483, 13.591], [5.777, 6.954, 9.808], [7.642, 7.72, 13.004], [2.43, 1.911, 6.075], [3.435, 0.259, 14.01], [4.886, 3.123, 10.664], [3.036, 0.651, 10.032], [4.439, 0.126, 7.919], [1.01, 4.916, 13.106], [9.932, 1.533, 7.575], [8.851, 4.84, 11.387], [9.951, 1.018, 11.336], [4.238, 7.127, 12.025], [4.771, 2.489, 9.097], [2.457, 1.386, 11.343], [7.859, 4.434, 12.59], [3.667, 1.329, 8.721], [2.861, 6.726, 10.031], [2.744, 3.464, 5.647], [8.448, 7.494, 6.873], [10.332, 10.138, 12.139], [2.623, 0.397, 12.615], [3.612, 7.319, 6.603], [2.277, 5.536, 12.335], [7.721, 10.218, 6.135], [0.664, 5.128, 5.954], [2.115, 6.365, 8.652], [6.062, 6.389, 8.342], [9.096, 1.9, 12.324], [2.249, 4.91, 6.195], [8.604, 1.15, 8.428], [9.87, 1.815, 5.971], [5.092, 4.744, 10.865], [10.256, 8.35, 10.374], [8.813, 6.187, 10.424], [9.361, 3.34, 5.633], [0.924, 1.578, 5.506], [7.606, 2.42, 8.243], [9.434, 7.773, 8.151], [8.337, 8.736, 5.833], [9.852, 7.064, 9.522], [4.711, 6.505, 7.482], [6.064, 2.316, 11.352], [7.852, 10.403, 7.747], [3.44, 2.738, 11.498], [9.651, 4.77, 6.377], [9.295, 4.494, 7.95], [0.605, 6.136, 9.17], [6.132, 10.405, 5.789], [3.072, 6.178, 5.547], [0.693, 5.716, 14.475], [4.128, 8.732, 6.017], [7.008, 7.414, 7.567], [8.808, 6.131, 6.043], [6.715, 4.896, 8.331], [2.352, 7.602, 7.613], [1.527, 7.983, 12.161], [8.712, 0.802, 5.391], [3.449, 3.628, 15.757], [2.51, 1.845, 7.702], [9.137, 0.802, 9.926], [6.965, 9.172, 12.925], [10.346, 4.767, 12.026], [8.638, 1.654, 24.535], [0.341, 5.118, 19.146], [8.211, 10.387, 20.468], [2.085, 8.237, 20.438], [7.457, 8.086, 17.29], [8.607, 3.404, 22.581], [4.245, 10.403, 19.021], [9.224, 0.309, 18.827], [0.953, 8.64, 24.609], [8.068, 9.738, 15.053], [7.307, 5.271, 20.413], [2.122, 5.48, 19.986], [4.762, 5.142, 23.065], [8.641, 8.646, 24.545], [8.605, 10.393, 22.589], [9.815, 5.059, 20.95], [5.882, 3.395, 22.769], [3.392, 1.646, 24.547], [8.61, 6.904, 22.579], [9.726, 6.938, 16.227], [0.637, 6.898, 22.78], [3.091, 3.412, 20.513], [1.366, 3.301, 19.272], [9.362, 3.578, 18.787], [3.393, 8.637, 24.535], [7.351, 6.895, 24.161], [4.493, 1.849, 20.945], [10.018, 5.15, 23.066], [1.282, 1.584, 17.323], [4.739, 7.338, 18.856], [7.346, 3.4, 24.161], [3.358, 6.876, 22.587], [8.381, 6.886, 20.54], [8.114, 0.019, 17.002], [10.018, 8.645, 23.078], [3.352, 10.399, 22.59], [3.353, 3.386, 22.581], [3.391, 5.133, 24.541], [10.018, 1.648, 23.073], [0.951, 1.648, 24.604], [0.948, 5.148, 24.599], [7.349, 10.397, 24.169], [2.938, 10.125, 20.488], [10.003, 9.962, 16.554], [0.63, 3.398, 22.783], [2.102, 10.393, 24.179], [6.202, 8.643, 24.593], [0.631, 10.395, 22.795], [8.126, 3.452, 20.486], [3.633, 6.813, 20.389], [6.197, 5.146, 24.59], [8.263, 1.909, 16.582], [8.638, 5.154, 24.532], [2.302, 3.249, 17.368], [5.545, 1.599, 19.278], [1.349, 8.36, 15.124], [1.172, 4.962, 17.231], [2.101, 6.889, 24.172], [1.348, 9.886, 16.728], [1.285, 10.081, 18.94], [4.761, 1.647, 23.071], [9.766, 8.785, 20.858], [6.199, 1.652, 24.594], [9.682, 1.699, 20.932], [4.72, 4.492, 13.53], [4.769, 8.641, 23.068], [0.415, 1.446, 19.314], [5.877, 10.396, 22.785], [7.205, 8.512, 20.321], [2.102, 3.394, 24.17], [5.883, 6.892, 22.77], [4.417, 4.987, 20.954], [2.533, 0.213, 15.311], [6.769, 6.695, 12.118], [6.734, 10.42, 18.775], [3.864, 2.925, 18.641], [6.752, 3.13, 18.763], [1.451, 6.799, 15.913], [6.876, 1.518, 13.84], [7.684, 5.131, 16.783], [6.524, 10.398, 14.393], [9.273, 7.762, 12.748], [5.586, 8.888, 19.288], [8.032, 6.816, 16.227], [7.474, 2.649, 12.415], [9.834, 6.913, 19.06], [7.093, 1.608, 20.721], [4.531, 8.732, 21.008], [4.711, 9.788, 13.986], [0.542, 8.36, 19.417], [1.975, 1.414, 20.646], [3.075, 6.403, 15.754], [8.002, 3.428, 17.449], [6.078, 0.176, 16.112], [3.534, 3.406, 13.991], [7.436, 7.069, 14.533], [1.4, 7.877, 17.585], [4.225, 1.758, 13.994]]}, "structure_after_r2SCAN": {"cell_angstrom": [10.5, 10.5, 30.0], "elements": "Si Si Si O Si O Si O O O O Si Si Si Si O O Si O Si Si O O Si O Si O O Si O O Si O Si O Si Si O Si Si Si O O O O O O O O Si O O O O Si O O O O O O O O O O O O O O O O O O Hf Hf O O O O O O O O O Hf O O O O O O O O Hf O O O Hf O Hf O O Hf O Hf Hf Hf O O O Hf O O Hf Hf O O Hf O O Hf Hf O O O Hf Hf O O Hf Hf O Hf O O O O Hf Hf O O Hf O O O O O O O Mo O O Mo O Ga Mo Ga O O O O Ga O O Ga O Mo O O O", "tags": "10111100011101110101110110100110100001000111000001010100100100000101011121111211211122212221211122121122112222222211222211212111121121211212122111111111111111111111111111", "positions_angstrom": [[2.694, 6.948, 11.619], [4.583, 10.281, 6.316], [5.469, 6.339, 11.265], [0.924, 1.792, 11.089], [10.516, 8.592, 11.925], [8.453, 3.77, 10.239], [7.96, 3.932, 8.702], [3.571, 0.845, 5.558], [2.392, 4.998, 7.82], [1.68, 3.52, 13.591], [5.793, 6.954, 9.812], [7.67, 7.772, 12.998], [2.43, 1.911, 6.075], [3.46, 0.33, 14.038], [4.901, 3.133, 10.659], [3.042, 0.676, 10.05], [4.439, 0.126, 7.919], [1.016, 4.965, 13.122], [9.932, 1.533, 7.575], [8.845, 4.872, 11.388], [9.969, 1.053, 11.33], [4.254, 7.136, 12.024], [4.771, 2.489, 9.097], [2.466, 1.426, 11.354], [7.841, 4.46, 12.578], [3.667, 1.329, 8.721], [2.877, 6.72, 10.024], [2.744, 3.464, 5.647], [8.448, 7.494, 6.873], [10.371, 10.171, 12.118], [2.632, 0.468, 12.65], [3.612, 7.319, 6.603], [2.28, 5.558, 12.324], [7.721, 10.218, 6.135], [0.664, 5.128, 5.954], [2.115, 6.365, 8.652], [6.062, 6.389, 8.342], [9.112, 1.924, 12.33], [2.249, 4.91, 6.195], [8.604, 1.15, 8.428], [9.87, 1.815, 5.971], [5.118, 4.752, 10.888], [10.288, 8.368, 10.361], [8.814, 6.221, 10.432], [9.361, 3.34, 5.633], [0.924, 1.578, 5.506], [7.606, 2.42, 8.243], [9.434, 7.773, 8.151], [8.337, 8.736, 5.833], [9.862, 7.079, 9.523], [4.711, 6.505, 7.482], [6.086, 2.322, 11.329], [7.852, 10.403, 7.747], [3.459, 2.773, 11.516], [9.651, 4.77, 6.377], [9.295, 4.494, 7.95], [0.609, 6.142, 9.183], [6.132, 10.405, 5.789], [3.072, 6.178, 5.547], [0.777, 5.792, 14.499], [4.128, 8.732, 6.017], [7.008, 7.414, 7.567], [8.808, 6.131, 6.043], [6.715, 4.896, 8.331], [2.352, 7.602, 7.613], [1.554, 8.01, 12.152], [8.712, 0.802, 5.391], [3.37, 3.685, 15.751], [2.51, 1.845, 7.702], [9.144, 0.821, 9.93], [6.993, 9.227, 12.93], [10.323, 4.839, 12.074], [8.531, 1.743, 24.564], [0.28, 5.203, 19.161], [8.132, 10.466, 20.488], [2.007, 8.334, 20.474], [7.514, 8.191, 17.291], [8.501, 3.493, 22.609], [4.17, 10.504, 19.049], [9.158, 0.393, 18.859], [0.847, 8.729, 24.637], [8.112, 9.846, 15.046], [7.248, 5.345, 20.43], [2.046, 5.577, 20.013], [4.656, 5.231, 23.094], [8.535, 8.735, 24.573], [8.498, 10.482, 22.617], [9.741, 5.146, 20.969], [5.776, 3.484, 22.797], [3.286, 1.735, 24.576], [8.504, 6.993, 22.608], [9.756, 6.996, 16.222], [0.531, 6.987, 22.808], [3.021, 3.508, 20.535], [1.312, 3.4, 19.292], [9.324, 3.64, 18.801], [3.287, 8.726, 24.564], [7.245, 6.984, 24.19], [4.409, 1.935, 20.972], [9.911, 5.239, 23.095], [1.274, 1.665, 17.359], [4.654, 7.445, 18.88], [7.24, 3.488, 24.19], [3.252, 6.964, 22.616], [8.312, 6.957, 20.562], [8.089, 0.075, 17.007], [9.911, 8.734, 23.107], [3.246, 10.488, 22.619], [3.247, 3.475, 22.61], [3.285, 5.222, 24.57], [9.912, 1.736, 23.102], [0.845, 1.737, 24.632], [0.842, 5.237, 24.628], [7.243, 10.486, 24.198], [2.854, 10.229, 20.514], [10.013, 10.048, 16.604], [0.524, 3.486, 22.811], [1.996, 10.482, 24.207], [6.096, 8.732, 24.621], [0.525, 10.484, 22.824], [8.068, 3.52, 20.504], [3.549, 6.908, 20.413], [6.09, 5.235, 24.619], [8.227, 1.971, 16.613], [8.532, 5.243, 24.561], [2.266, 3.341, 17.386], [5.476, 1.692, 19.308], [1.405, 8.434, 15.174], [1.139, 5.064, 17.264], [1.995, 6.978, 24.201], [1.351, 9.962, 16.759], [1.214, 10.171, 18.982], [4.655, 1.736, 23.1], [9.689, 8.87, 20.89], [6.093, 1.741, 24.623], [9.605, 1.795, 20.954], [4.694, 4.573, 13.558], [4.663, 8.73, 23.097], [0.347, 1.549, 19.326], [5.771, 10.485, 22.813], [7.127, 8.583, 20.349], [1.995, 3.482, 24.198], [5.777, 6.981, 22.799], [4.33, 5.085, 20.988], [2.584, 0.287, 15.36], [6.785, 6.74, 12.132], [6.667, 10.496, 18.803], [3.82, 3.023, 18.669], [6.715, 3.201, 18.776], [1.48, 6.866, 15.962], [6.866, 1.584, 13.843], [7.696, 5.212, 16.792], [6.542, 10.45, 14.384], [9.295, 7.817, 12.738], [5.508, 8.987, 19.312], [8.06, 6.894, 16.244], [7.486, 2.666, 12.403], [9.769, 7.0, 19.08], [7.012, 1.687, 20.751], [4.451, 8.829, 21.036], [4.727, 9.845, 13.979], [0.472, 8.45, 19.434], [1.889, 1.51, 20.669], [3.11, 6.47, 15.873], [7.962, 3.498, 17.458], [6.087, 0.194, 16.114], [3.516, 3.463, 13.981], [7.486, 7.142, 14.543], [1.38, 7.957, 17.634], [4.243, 1.83, 14.032]]}, "run_times": ["melt and quench of 2 cells with the learned potential PET-MAD, 64 runs (170 atoms): 2,516 to 6,238 s each on 4 vCPUs (AMD EPYC, Intel Xeon).", "r²SCAN relaxation, 128 runs (170 atoms): 104 to 777 s each on 16 vCPUs (AMD EPYC, Intel Xeon).", "HSE06 single point, 4 runs (170 atoms): 717 to 987 s each on 16 vCPUs (AMD EPYC, Intel Xeon)."]}